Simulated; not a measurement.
{"title": "NH₂* → NH* + H*, at the two atoms of one dimer (Si–NH₂ and bare Si) on otherwise H-covered 3C-SiC(001)-2×1", "sort": "decomposition of an adsorbed fragment", "process": "epitaxy on 3C-SiC from the vapour, or its doping, pretreatment or contamination", "equation": "NH₂* → NH* + H*", "surface": "H-covered 3C-SiC(001)-2×1: rows of dimers, eight to a cell, on the face that ends in Si. Each dangling bond bears H, except at the reacting site. The site is the two atoms of one dimer (Si and Si), of which the first bears NH₂ and the second nothing. What it costs to uncover a site isn't counted. In the equation, * marks a group on the surface.", "series": [{"series": "decomposition of an adsorbed fragment, as the reaction changes (crystal: 3C-SiC; face: (001)-2×1; cover of the other sites: H; site: the two atoms of one dimer; other atom's group: nothing)", "what_changes": "the reaction", "here": "NH₂* → NH* + H*, at the two atoms of one dimer (Si–NH₂ and bare Si)"}, {"series": "decomposition of an adsorbed fragment, as the crystal changes (reaction: NH₂* → NH* + H*; face: (001)-2×1; cover of the other sites: H; site: the two atoms of one dimer; other atom's group: nothing)", "what_changes": "the crystal", "here": "3C-SiC, at the two atoms of one dimer (Si–NH₂ and bare Si)"}], "method": {"slab": "The slab has 7 atomic layers, and was built at the bulk's r²SCAN+rVV10 lattice constants. Its lowest two layers are held, as is the underside's ending of H on dimers. The top's reconstruction and cover were chosen, and weren't tested against others. For this record DFT relaxed all but the 48 held atoms of the slab's 145 (Si₆₄C₄₈H₃₂N), in a periodic cell of 12.31 by 12.31 Å at 90° (1.52 nm²) that is 22.5 Å high.", "dft": "Plane-wave PAW DFT in our DFT code, with a cutoff of 510 eV (around which the plane waves fade out), a 2×2 mesh of k-points shifted from Γ by 0.5 and 0.5 of a step, Gaussian smearing of 0.02 eV and a dipole correction. Structures were converged on r²SCAN+rVV10's own forces, to 0.03 eV/Å unless a doubt says otherwise, by our optimiser, in which a learned potential only chooses the next point. Each energy is then a single point with a search for lower electronic states, magnetic ones included. The values in HSE06-D3(BJ), rev-vdW-DF2 and RPBE are such single points on r²SCAN+rVV10's structures, and not those methods' own minima or saddles. RPBE has no dispersion term, so can put a state that dispersion binds, as it does a large adsorbed molecule, far too high.", "search": "Paths were searched with the potential PET-MAD (PET-MAD-S 1.6, learned from r²SCAN without spin), with D3(BJ) added. From 1 choice of reacting atoms it relaxed 95 poses with the bonds half made, tried to climb from 1 of them to saddles, and drove the bonds from 10 other starts, and found 11 paths, repeats included. One of the lowest paths was then tried in DFT. Each saddle has a negative curvature in DFT, and was followed down on both sides. A lower path, or another reaction altogether, may exist.", "zero_point_terms": "They are harmonic, from the vibrations of 9 atoms at and around the reacting bonds, with all the others held. Each is for r²SCAN+rVV10's own states, and needn't suit a method whose value is between others.", "warnings": "The optimiser's points go through the program's interface for dynamics, which can warn of a trajectory's energy whenever the search jumps to an unrelated structure. A real change of electronic state at a given structure shows against its single point, and is then listed as a doubt."}, "known_errors": ["This sort of step missed our check against measurements. Against a barrier that we estimated from the measured lifetime of SiH₃ on Si(001) and an assumed prefactor, with zero-point terms added and the lowest of our mechanisms, r²SCAN+rVV10 was 0.34 eV too low (36% of its size). On the same structures the error was 0.34 eV (37%) in HSE06-D3(BJ), 0.53 eV (56%) in rev-vdW-DF2, 0.40 eV (43%) in RPBE.", "In 94 random steps of this kind, a second search with two to four times the tries found a path more than 0.1 eV lower, or one with no barrier, in 6, where barriers averaged 1.0 eV. Six slower ones hadn't ended, and neither search can find a mechanism that wasn't among its routes.", "On our structures, mostly of non-metals, VASP's single points repeated 133 of r²SCAN+rVV10's barriers to 0.008 eV on average (1% of their mean size), and 159 reaction energies to 0.012 eV (1%). A finer k-mesh moved such values by under 0.01 eV on average (under 1%), and by 0.17 eV at most.", "Energies are electronic ones, extrapolated to no smearing, with no zero-point, thermal or entropy terms and no spin–orbit coupling. They hold for this slab and coverage, and the slab's size wasn't varied for this case."], "doubts": ["Some of these results are doubtful; see the notes after them."], "reacting_bonds": {"site_and_mechanism": "the group's H moves to a surface Si atom that is bonded to its site", "bonds_to_form": ["H145–Si12"], "bonds_to_break": ["N143–H145"]}, "outcome": "One saddle was found on the path.", "values": [{"quantity": "barrier", "definition": "The energy of the saddle less that of the surface before the step.", "eV": {"r²SCAN+rVV10": 2.47, "HSE06-D3(BJ)": 2.64, "rev-vdW-DF2": 2.3, "RPBE": 2.35}, "agreement": "The slab's 3 methods with dispersion span 0.34 eV, or 14% of r²SCAN+rVV10's value.", "zero_point_term_to_add_eV": {"r²SCAN+rVV10": -0.23}}, {"quantity": "reverse barrier", "definition": "The energy of the saddle less that of the path's end.", "eV": {"r²SCAN+rVV10": 0.61, "HSE06-D3(BJ)": 0.63, "rev-vdW-DF2": 0.55, "RPBE": 0.49}, "agreement": "The slab's 3 methods with dispersion span 0.08 eV, or 13% of r²SCAN+rVV10's value.", "zero_point_term_to_add_eV": {"r²SCAN+rVV10": -0.1}}, {"quantity": "reaction energy", "definition": "The energy of the path's end less that of the surface before the step. It's negative where the step releases energy. The product is the minimum in which this path ends, and may not be the lowest.", "eV": {"r²SCAN+rVV10": 1.86, "HSE06-D3(BJ)": 2.01, "rev-vdW-DF2": 1.76, "RPBE": 1.86}, "agreement": "The slab's 3 methods with dispersion agree on the sign, and span 0.25 eV, or 13% of r²SCAN+rVV10's value. RPBE, without dispersion, has the same sign as r²SCAN+rVV10.", "zero_point_term_to_add_eV": {"r²SCAN+rVV10": -0.13}}, {"quantity": "reaction energy to the lowest product found", "definition": "The same equation's energy, to the lowest product of a separate search over sites and conformers, which a learned potential proposed and DFT relaxed. No path to that product was calculated. This case's series take this value. Its route or site, before it relaxed: the group's H moves to a surface Si atom that is bonded to its site. In it Si12 is bonded to H145, C28, C24 and Si11; N143 is bonded to H144 and Si11; H145 is bonded to Si12.", "eV": {"r²SCAN+rVV10": 0.86, "HSE06-D3(BJ)": 0.95, "rev-vdW-DF2": 0.83, "RPBE": 0.84}, "agreement": "The slab's 3 methods with dispersion agree on the sign, and span 0.12 eV, or 14% of r²SCAN+rVV10's value. RPBE, without dispersion, has the same sign as r²SCAN+rVV10."}], "rate_constants": {"about": "log₁₀ of rates in s⁻¹ over one saddle at one site, by harmonic transition-state theory. Each takes its method's energies, and r²SCAN+rVV10's quantum vibrations of the atoms that the zero-point terms cover, with those under 50 cm⁻¹ raised to that. The spread is that of the methods with dispersion. It isn't the whole error, since tunnelling, other paths, anharmonic motion and the other atoms' entropy are left out. None is given where a barrier is too low for the theory, or from a molecule that the method binds by under 3kT. They haven't been checked against measurements, and aren't rates of growth or etching.", "tables": [{"of": "From the surface before the step over the saddle.", "rates": [{"celsius": 1100, "log10_per_second": {"r²SCAN+rVV10": 5.3, "HSE06-D3(BJ)": 4.6, "rev-vdW-DF2": 5.9, "RPBE": 5.7}, "spread_in_decades": 1.3}, {"celsius": 1350, "log10_per_second": {"r²SCAN+rVV10": 6.6, "HSE06-D3(BJ)": 6.0, "rev-vdW-DF2": 7.1, "RPBE": 7.0}, "spread_in_decades": 1.1}, {"celsius": 1600, "log10_per_second": {"r²SCAN+rVV10": 7.6, "HSE06-D3(BJ)": 7.1, "rev-vdW-DF2": 8.0, "RPBE": 7.9}, "spread_in_decades": 0.9}]}, {"of": "Backwards from the path's end over the saddle.", "rates": [{"celsius": 1100, "log10_per_second": {"r²SCAN+rVV10": 11.6, "HSE06-D3(BJ)": 11.5, "rev-vdW-DF2": 11.8, "RPBE": 12.1}, "spread_in_decades": 0.3}, {"celsius": 1350, "log10_per_second": {"r²SCAN+rVV10": 11.9, "HSE06-D3(BJ)": 11.9, "rev-vdW-DF2": 12.1, "RPBE": 12.3}, "spread_in_decades": 0.2}, {"celsius": 1600, "log10_per_second": {"r²SCAN+rVV10": 12.2, "HSE06-D3(BJ)": 12.1, "rev-vdW-DF2": 12.3, "RPBE": 12.5}, "spread_in_decades": 0.2}]}]}, "notes": ["The search met a form of the surface 0.08 eV below the one that it began from, and energies count from the lower. A state that doesn't share that form may be too high by about as much."], "states": {"about": "All of these are r²SCAN+rVV10's, unless a key names another method. An atom's number is its place in the cell, and a bonded neighbour is any atom within about 1.3 times the sum of the covalent radii, which at a saddle can be a mere contact. Energies count from the surface before the step, with any arriving gas far away. An imaginary wavenumber is from DFT's curvature along a direction that the optimiser's model gave, so its size is a lower limit. Stiff vibrations are the harmonic ones above 1300 cm⁻¹, of the atoms around the reacting bonds alone. Bader's charges are left out where their basins were doubtful, and on a slab with covalent bonds between like atoms, where their signs can mislead. Löwdin's are on another scale, and are too positive by the electrons that their orbitals miss, as their mean shows. Atoms' moments are Hirshfeld's. A slab's gap and edges are those of the whole thin slab at its k-points, surface states and underside included, so they aren't the material's own. Those points omit Γ, so they can overstate even the slab's gap, and serve only to compare states. The dipole is the whole cell's, and is positive where its positive end is on top.", "in_order": [{"state": "the surface before the step", "is": "a minimum", "energy_eV": 0.0, "lengths_Å": {"H145–Si12": 3.3, "N143–H145": 1.01}, "stiff_vibrations_per_cm": [1554, 3571, 3674], "bonded_neighbours_Å": {"Si12": "C28 1.89, C24 1.89, Si11 2.37", "N143": "H145 1.01, H144 1.01, Si11 1.71", "H145": "N143 1.01"}, "loewdin_charges_e": {"Si12": 0.47, "N143": -0.86, "H145": 0.34, "mean of all atoms": 0.04}, "moments_muB": {"cell": 1.0, "Si12": 0.57}, "gap_eV": {"r²SCAN+rVV10": 1.56, "HSE06-D3(BJ)": 1.96}, "band_edges_from_the_vacuum_eV": {"r²SCAN+rVV10": {"highest_filled": -4.88, "lowest_empty": -3.32}, "HSE06-D3(BJ)": {"highest_filled": -5.12, "lowest_empty": -3.17}}, "dipole_e_Å": 0.27}, {"state": "the path's start", "is": "a minimum", "energy_eV": 0.0, "lengths_Å": {"H145–Si12": 3.3, "N143–H145": 1.01}, "stiff_vibrations_per_cm": [1554, 3571, 3674], "bonded_neighbours_Å": {"Si12": "C28 1.89, C24 1.89, Si11 2.37", "N143": "H145 1.01, H144 1.01, Si11 1.71", "H145": "N143 1.01"}, "loewdin_charges_e": {"Si12": 0.47, "N143": -0.86, "H145": 0.34, "mean of all atoms": 0.04}, "moments_muB": {"cell": 1.0, "Si12": 0.57}, "gap_eV": {"r²SCAN+rVV10": 1.56, "HSE06-D3(BJ)": 1.96}, "dipole_e_Å": 0.27}, {"state": "the saddle", "is": "a saddle", "energy_eV": 2.47, "lengths_Å": {"H145–Si12": 1.7, "N143–H145": 1.55}, "angles_deg": {"N143–H145–Si12": 147}, "imaginary_wavenumber_per_cm": 1339, "stiff_vibrations_per_cm": [3547], "bonded_neighbours_Å": {"Si12": "H145 1.70, C28 1.89, C24 1.90, Si11 2.75", "N143": "H144 1.01, Si11 1.65", "H145": "Si12 1.70"}, "loewdin_charges_e": {"Si12": 0.44, "N143": -0.88, "H145": 0.13, "mean of all atoms": 0.04}, "moments_muB": {"cell": 1.0, "Si12": 0.33, "N143": 0.15, "Si11": 0.14}, "gap_eV": {"r²SCAN+rVV10": 1.1, "HSE06-D3(BJ)": 1.45}, "dipole_e_Å": -0.01}, {"state": "the path's end", "is": "a minimum", "energy_eV": 1.86, "lengths_Å": {"H145–Si12": 1.52, "N143–H145": 2.55}, "stiff_vibrations_per_cm": [2010, 3576], "bonded_neighbours_Å": {"Si12": "H145 1.52, C24 1.86, C28 1.86", "N143": "H144 1.01, Si11 1.61", "H145": "Si12 1.52"}, "loewdin_charges_e": {"Si12": 0.66, "N143": -0.89, "H145": -0.06, "mean of all atoms": 0.04}, "moments_muB": {"cell": 1.0, "Si12": 0.5}, "gap_eV": {"r²SCAN+rVV10": 1.33, "HSE06-D3(BJ)": 1.73}, "dipole_e_Å": -0.05, "other_bonds_since_the_reactants": "Si11–Si12 parted"}]}, "structures": {"about": "Positions in Å of the reacting groups and the atoms that hold them, with the vacuum along +z. The slab is periodic in its plane, so two bonded atoms may be printed a cell apart. The minima and saddles are r²SCAN+rVV10's.", "the path's start": "Si11 6.54 6.16 13.83; Si12 8.91 6.16 13.78; C24 9.23 4.60 12.75; C28 9.23 7.71 12.75; N143 6.01 6.18 15.45; H144 5.05 6.13 15.75; H145 6.67 6.07 16.20", "the saddle": "Si11 6.34 6.15 13.78; Si12 9.09 6.17 13.84; C24 9.22 4.61 12.77; C28 9.23 7.71 12.76; N143 6.40 6.30 15.42; H144 6.20 5.52 16.04; H145 7.91 6.23 15.07", "the path's end": "Si11 6.14 6.17 13.83; Si12 9.25 6.15 13.78; C24 9.23 4.60 12.74; C28 9.22 7.71 12.75; N143 5.59 6.38 15.32; H144 5.43 5.61 15.96; H145 8.06 6.14 14.71"}, "notes_on_the_results": {"doubts": ["By the path's end, Si11–Si12 parted too. The equation doesn't show that, and the energies include it."]}, "run_times": ["relaxations with the learned potential PET-MAD and D3(BJ) (145 atoms): 46 s on 8 vCPUs (Intel Xeon).", "search for the step's paths with the learned potential PET-MAD and D3(BJ) (145 atoms): 614 s on 16 vCPUs (AMD EPYC).", "r²SCAN+rVV10 relaxation in our DFT code, with the learned potential PET-MAD choosing the steps, 2 runs (145 atoms): 256 to 659 s each on 16 vCPUs (AMD EPYC, Intel Xeon).", "r²SCAN+rVV10 single point in our DFT code, with a search for lower electronic states, 5 runs (145 atoms): 169 to 528 s each on 16 vCPUs (AMD EPYC, AMD EPYC 9755, Intel Xeon).", "r²SCAN+rVV10 search for saddles and their ends in our DFT code, with the learned potential PET-MAD choosing the steps (145 atoms): 2,159 s on 16 vCPUs (Intel Xeon).", "search for the lowest product with the learned potential PET-MAD and D3(BJ) (145 atoms): 393 s on 16 vCPUs (AMD EPYC).", "rev-vdW-DF2 single point in our DFT code, with a search for lower electronic states, 2 runs (145 atoms): 152 to 212 s each on 16 vCPUs (AMD EPYC 9755, Intel Xeon Platinum 8375C).", "RPBE single point in our DFT code, with a search for lower electronic states, 2 runs (145 atoms): 76 to 165 s each on 16 vCPUs (AMD EPYC, Intel Xeon).", "HSE06-D3(BJ) single point in our DFT code, with a search for lower electronic states, 2 runs (145 atoms): 19 to 29 s each on one H100.", "ωB97M-V single point in our DFT code, with a search for lower electronic states (145 atoms): 79 s on one H100.", "rev-vdW-DF2 single points on 3 structures in our DFT code, with a search for lower electronic states (145 atoms): 549 s on 16 vCPUs (Intel Xeon).", "RPBE single points on 3 structures in our DFT code, with a search for lower electronic states (145 atoms): 327 s on 16 vCPUs (Intel Xeon).", "HSE06-D3(BJ) single points on 3 structures in our DFT code, with a search for lower electronic states (145 atoms): 57 s on one H100.", "r²SCAN+rVV10 force constants by finite differences in our DFT code, 4 runs (145 atoms): 1,990 to 3,439 s each on 16 vCPUs (AMD EPYC 9755, Intel Xeon, Intel Xeon Platinum 8259CL)."]}